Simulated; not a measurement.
{"formula": "MgAgSn2", "space_group": "P4/mmm", "property": "plasma frequency and Fermi velocity", "method": {"name": "r²SCAN", "program": "The DFT code and BoltzTraP2 26.3.1", "known_error": "In our tests on 28 metals, its plasma frequencies missed the measured ones by 13% in the median and were mostly too high, most of all in the magnets Fe and FeSn, at 1.7 and 2.6 times the measured."}, "notes": ["BoltzTraP2 interpolated the bands from 512 irreducible k-points. The sums over the Fermi surface are at 300 K, without spin–orbit coupling. The plasma frequency is Drude's, unscreened. All electrons are taken to have one mean free path λ, which isn't calculated. Correlations that make electrons heavier are left out.", "The remaining notes are on the crystal's structure and ground state.", "r²SCAN puts grey tin, the reference for Sn, about 0.1 eV per atom too far below white tin, the metal (against the real difference in Mehl et al., arXiv:2010.07168). So a metal's formation energy can be about 0.1 eV too high for each Sn atom, as our fit to measured intermetallics also finds, with a wide scatter. That changes its energy above the hull only where elemental Sn is a competing phase."], "structure": {"cell": {"a": 4.566, "c": 4.312}, "sites": [["Mg", "1a", 0, 0, 0], ["Ag", "1c", 0.5, 0.5, 0], ["Sn", "2e", 0, 0.5, 0.5]], "relaxed_in": "r²SCAN", "starting_structure": "a calculated one from the Alexandria database"}, "values": {"plasma_frequency_eV": 7.81, "rms_fermi_velocity_1e5_m_per_s": 12.4, "resistivity_times_mean_free_path_1e-16_ohm_m2": 10.7, "lowest_plasma_frequency_eV": 7.46, "highest_plasma_frequency_eV": 7.98, "resistivity_times_mean_free_path_along_best_axis_1e-16_ohm_m2": 10.4, "resistivity_times_mean_free_path_along_worst_axis_1e-16_ohm_m2": 11.4}, "ground_state": {"method": "r²SCAN", "program": "dft", "energy_above_hull_meV_per_atom": 149, "magnetic_order": "none"}, "notes_on_the_results": {"notes": ["The plasma frequency is 7.98 eV in the ab plane and 7.46 along c, with a root mean square of 7.81. On their own k-mesh, these sums have 0.34 states per eV and atom at the Fermi level.", "The resistivity times λ is 10.4 × 10⁻¹⁶ Ω m² in the ab plane and 11.4 along c, with a harmonic mean of 10.7."]}, "run_times": {"this_property": ["r²SCAN single point with band energies, 5 runs (4 atoms, 490 k-points): from 7 s (bands at 90 k-points) to 9 s (bands at 512 k-points) on 4 vCPUs (AMD EPYC), summing to 40 s.", "BoltzTraP2, band interpolation and Boltzmann transport, 3 runs (4 atoms): from 10 s (4 bands, 90 irreducible k-points) to 13 s (5 bands, 512 irreducible k-points) on 4 vCPUs (AMD EPYC), summing to 33 s.", "Together these used 4.9 vCPU-minutes."]}}